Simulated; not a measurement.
{"material": "AlN, as a (0001) film at +3% biaxial strain", "series": ["AlN, in a cell of 48 formula units, as a film: the strain changes", "Wurtzites, in a cell of 48 formula units, as a film at +3% strain: the host changes"], "method": "Plane-wave PAW DFT in our DFT code, with static nuclei, in a neutral periodic cell of 48 formula units, Al48N48. Structures were searched with the learned potential PET-MAD, which also proposed the steps, and relaxed on r²SCAN+rVV10's forces at the k-point (¼, ¼, ¼). Values in r²SCAN, PBEsol and LDA are each relaxed again in that functional, on its own lattice, and HSE06's are single points on the r²SCAN+rVV10 structures. Energies, gaps and charges are taken on four k-points that include Γ, after a search for lower electronic states, which also tries spin in the main method, and in the others if the gap is narrow. A gap is between the last filled and the first empty level there, a defect's included. The smooth cutoff is centred at 570 eV, or 510 eV in HSE06. The film is a bulk cell with no surfaces, whose plane is held at this strain from the same composition's stress-free wurtzite phase (positive is tensile). Its height is free. The RPA (with screening to 400 eV) is a single point on r²SCAN's orbitals, with the r²SCAN+rVV10 structures folded back to their small cells (8×8×5 k-points for 4 atoms). Coordinations are Hoppe's effective ones, with their weighted bond lengths. Uniform reversal is a climbing elastic band on which the columns of atoms along c are held in step. The atoms are otherwise free. A barrier is its top over the starting state. That top wasn't tested for a second unstable direction, so a lower way may lie beside it. The polarisation is half the charge that a reversal moves along c, by Berry phases. Those phases, and the images' and the reversed state's energies, are at (¼, ¼, ¼). The steepest slope is the field along c at which the band's own path would run downhill throughout. Nothing is relaxed in a field, so it only estimates the intrinsic coercive field. Real films switch by nuclei and moving walls, at lower fields. The free path holds no atoms, and its barrier depends on the cell's size. It was searched with PET-MAD, on which its way between the saddles rests. The other methods have only the saddle that is highest in the main one.", "known_errors": ["The checks against measurements give mean differences, for r²SCAN+rVV10 unless another method is named. Our marks were set beforehand. A value's is in brackets, and changes between compositions or stresses have to be within 50% of their size, with 80% going the right way.", "The polarisation, against the remanent one of AlScN, AlBN, AlYN, AlGdN, GaScN and ZnMgO films: 7% off on 15 values (mark 10%); the changes are 37% off; 6 of 6 go the right way. This met our marks.", "The steepest slope of a uniform reversal's energy against its polarisation, in stress-free cells, against alloy films' coercive fields: 4.0 times as large on 9 values (mark 50%). This missed our marks. In clamped AlScN it's 6 times. Films switch by nuclei and moving walls.", "That slope's relative changes, against those of coercive fields: the changes are 39% off; 12 of 14 go the right way. This met our marks.", "Barriers have no measured values. Other dopants weren't checked, nor the effects of vacancies.", "VASP's r²SCAN+rVV10 differs by 1% on 6 barriers (of 228 meV per formula unit on average).", "In undoped crystals, on 24 barriers (of 409 meV per formula unit on average), the differences from the RPA are 3% for r²SCAN+rVV10, 4% for r²SCAN, 8% for PBEsol, 4% for LDA and 2% for HSE06.", "The free path is searched twice, the second time harder, and the lower sound one is kept. ", "Our DFT code warns that the Berry phases' mesh is coarse, but 2×2×4 k-points changed 7 polarisations by 0.2% at most.", "Another quasi-random arrangement of the dopants changed 12 uniform barriers by 4% on average, and 19 meV per formula unit at most."], "starting_state": {"r²SCAN+rVV10": {"a_A": 3.197, "c_A": 4.882, "c_over_a": 1.527, "mean_u": 0.3902, "least_and_most_buckling_of_a_column_A": [0.54, 0.54], "volume_per_cation_site_A3": 21.6, "by_element": {"Al": {"coordination": 4.0, "bond_A": 1.918, "bader_charge_e": 2.5}, "N": {"coordination": 4.0, "bond_A": 1.918, "bader_charge_e": -2.5}}, "mean_stress_in_the_plane_GPa": 12.9}, "gap_eV": {"r²SCAN+rVV10": 4.26, "HSE06": 4.99}}, "uniform_reversal": {"by the layered hexagonal structure": {"motion": "Each buckled layer flattens, and buckles the other way.", "barrier_meV_per_formula_unit": {"r²SCAN+rVV10": 212.6, "r²SCAN": 221.2, "PBEsol": 183.5, "LDA": 182.8, "HSE06": 211.9, "RPA@r²SCAN": 219.0}, "polarisation_uC_per_cm2": {"r²SCAN+rVV10": 121.0, "r²SCAN": 120.8, "PBEsol": 119.1, "LDA": 120.9}, "steepest_slope_as_a_field_there_and_back_MV_per_cm": {"r²SCAN+rVV10": [25.0, 24.9], "r²SCAN": [25.5, 25.6], "PBEsol": [21.5, 21.6], "LDA": [22.2, 22.1]}, "reversed_state's_energy_meV_per_formula_unit": {"r²SCAN+rVV10": 0.0, "r²SCAN": 0.0, "PBEsol": 0.0, "LDA": 0.0}, "r²SCAN+rVV10": {"anions'_mean_travel_against_the_cations_A": 1.072, "effective_charge_of_an_anion_over_that_travel_e": -3.04, "images": {"charge_switched_uC_per_cm2": [0.0, 8.7, 20.0, 34.8, 54.3, 81.7, 121.0, 160.3, 187.7, 207.2, 222.0, 233.4, 242.0], "energy_meV_per_formula_unit": [0.0, 13.9, 49.7, 98.4, 150.0, 194.7, 212.9, 194.7, 150.0, 98.4, 49.7, 14.0, 0.0], "largest_force_left_eV_per_A": 0.07}}, "top": {"r²SCAN+rVV10": {"a_A": 3.197, "c_A": 4.248, "c_over_a": 1.329, "mean_u": 0.5, "least_and_most_buckling_of_a_column_A": [0.0, 0.0], "volume_per_cation_site_A3": 18.8, "by_element": {"Al": {"coordination": 4.2, "bond_A": 1.895, "bader_charge_e": 2.53}, "N": {"coordination": 4.2, "bond_A": 1.895, "bader_charge_e": -2.53}}, "mean_stress_in_the_plane_GPa": -15.0}, "gap_eV": {"r²SCAN+rVV10": 4.16, "HSE06": 4.88}}}}, "lowest_free_path_found": {"search": "PET-MAD relaxed 10 paths, towards 1 reversed state. The one that was kept, by its r²SCAN+rVV10 top, began as the route by the layered hexagonal structure, taken by single columns. It has 22 high summits in PET-MAD, of which r²SCAN+rVV10 refined 1.", "barrier_meV_per_formula_unit": {"r²SCAN+rVV10": 81.3, "r²SCAN": 78.8, "PBEsol": 78.1, "LDA": 80.9, "HSE06": 79.1}, "r²SCAN+rVV10": {"barrier_eV_per_cell": 3.9, "barrier_over_the_lowest_uniform_one": 0.38, "columns_at_the_top": {"under a fifth of the way": 18, "on their way": 1, "over four fifths of the way": 5}}, "top": {"r²SCAN+rVV10": {"a_A": 3.197, "c_A": 4.919, "c_over_a": 1.539, "mean_u": 0.4401, "least_and_most_buckling_of_a_column_A": [-0.54, 0.56], "volume_per_cation_site_A3": 21.77, "by_element": {"Al": {"coordination": 4.0, "bond_A": 1.91, "bader_charge_e": 2.5}, "N": {"coordination": 4.0, "bond_A": 1.91, "bader_charge_e": -2.5}}, "mean_stress_in_the_plane_GPa": 10.9}, "gap_eV": {"r²SCAN+rVV10": 3.98, "HSE06": 4.7}}}, "changes": {"from": "AlN, as a (0001) film at 0% biaxial strain", "the barrier to uniform reversal by the layered hexagonal structure, in meV per formula unit": {"r²SCAN+rVV10": -222.3, "r²SCAN": -219.1, "PBEsol": -213.5, "LDA": -222.5, "HSE06": -219.2, "RPA@r²SCAN": -216.8, "methods_agree_on_the_sign": "yes"}, "the barrier on the lowest free path found, in meV per formula unit": {"r²SCAN+rVV10": -14.6, "r²SCAN": -13.4, "PBEsol": -15.5, "LDA": -16.4, "HSE06": -13.9, "methods_agree_on_the_sign": "yes"}, "the polarisation that reverses by the layered hexagonal structure, in μC/cm²": {"r²SCAN+rVV10": -13.9, "r²SCAN": -13.9, "PBEsol": -14.7, "LDA": -15.1, "methods_agree_on_the_sign": "yes"}}, "r²SCAN+rVV10_structure_at_the_top_by_the_layered_hexagonal_structure": {"cell_A": [[9.591, 0.0, 0.0], [0.0, 11.074, 0.0], [0.0, 0.0, 8.496]], "fractional_positions": {"Al": "0.0000 0.0000 0.9726; 0.1667 0.2500 0.9726; 0.0000 0.1667 0.2225; 0.1667 0.4167 0.2225; 0.0000 0.0000 0.4726; 0.1667 0.2500 0.4726; 0.0000 0.1667 0.7225; 0.1667 0.4167 0.7225; 0.0000 0.5000 0.9726; 0.1667 0.7500 0.9726; 0.0000 0.6667 0.2225; 0.1667 0.9167 0.2225; 0.0000 0.5000 0.4726; 0.1667 0.7500 0.4726; 0.0000 0.6667 0.7225; 0.1667 0.9167 0.7225; 0.3333 0.0000 0.9726; 0.5000 0.2500 0.9726; 0.3333 0.1667 0.2225; 0.5000 0.4167 0.2225; 0.3333 0.0000 0.4726; 0.5000 0.2500 0.4726; 0.3333 0.1667 0.7225; 0.5000 0.4167 0.7225; 0.3333 0.5000 0.9726; 0.5000 0.7500 0.9726; 0.3333 0.6667 0.2225; 0.5000 0.9167 0.2225; 0.3333 0.5000 0.4726; 0.5000 0.7500 0.4726; 0.3333 0.6667 0.7225; 0.5000 0.9167 0.7225; 0.6667 0.0000 0.9726; 0.8333 0.2500 0.9726; 0.6667 0.1667 0.2225; 0.8333 0.4167 0.2225; 0.6667 0.0000 0.4726; 0.8333 0.2500 0.4726; 0.6667 0.1667 0.7225; 0.8333 0.4167 0.7225; 0.6667 0.5000 0.9726; 0.8333 0.7500 0.9726; 0.6667 0.6667 0.2225; 0.8333 0.9167 0.2225; 0.6667 0.5000 0.4726; 0.8333 0.7500 0.4726; 0.6667 0.6667 0.7225; 0.8333 0.9167 0.7225", "N": "0.0000 0.0000 0.2226; 0.1667 0.2500 0.2226; 0.0000 0.1667 0.4725; 0.1667 0.4167 0.4725; 0.0000 0.0000 0.7226; 0.1667 0.2500 0.7226; 0.0000 0.1667 0.9725; 0.1667 0.4167 0.9725; 0.0000 0.5000 0.2226; 0.1667 0.7500 0.2226; 0.0000 0.6667 0.4725; 0.1667 0.9167 0.4725; 0.0000 0.5000 0.7226; 0.1667 0.7500 0.7226; 0.0000 0.6667 0.9725; 0.1667 0.9167 0.9725; 0.3333 0.0000 0.2226; 0.5000 0.2500 0.2226; 0.3333 0.1667 0.4725; 0.5000 0.4167 0.4725; 0.3333 0.0000 0.7226; 0.5000 0.2500 0.7226; 0.3333 0.1667 0.9725; 0.5000 0.4167 0.9725; 0.3333 0.5000 0.2226; 0.5000 0.7500 0.2226; 0.3333 0.6667 0.4725; 0.5000 0.9167 0.4725; 0.3333 0.5000 0.7226; 0.5000 0.7500 0.7226; 0.3333 0.6667 0.9725; 0.5000 0.9167 0.9725; 0.6667 0.0000 0.2226; 0.8333 0.2500 0.2226; 0.6667 0.1667 0.4725; 0.8333 0.4167 0.4725; 0.6667 0.0000 0.7226; 0.8333 0.2500 0.7226; 0.6667 0.1667 0.9725; 0.8333 0.4167 0.9725; 0.6667 0.5000 0.2226; 0.8333 0.7500 0.2226; 0.6667 0.6667 0.4725; 0.8333 0.9167 0.4725; 0.6667 0.5000 0.7226; 0.8333 0.7500 0.7226; 0.6667 0.6667 0.9725; 0.8333 0.9167 0.9725"}}, "run_times": ["one route's r²SCAN+rVV10 relaxations and elastic bands in our DFT code, with starts and steps from PET-MAD (96 atoms): 538 s on 4 vCPUs (AMD EPYC).", "a search for paths with PET-MAD, and its r²SCAN+rVV10 saddles in our DFT code (96 atoms): 2,217 s on 8 vCPUs (AMD EPYC).", "a search for paths with PET-MAD, and its r²SCAN+rVV10 saddles in our DFT code (96 atoms): 3,473 s on 16 vCPUs (AMD EPYC).", "r²SCAN+rVV10 single points in our DFT code, with a search for lower electronic states and Bader charges (96 atoms): 148 s on 8 vCPUs (AMD EPYC).", "the phases, bands and saddle relaxed again in r²SCAN, in our DFT code, with steps from PET-MAD (96 atoms): 327 s on 4 vCPUs (AMD EPYC).", "r²SCAN single points in our DFT code, with a search for lower electronic states (96 atoms): 34 s on 8 vCPUs (AMD EPYC).", "the phases, bands and saddle relaxed again in PBEsol, in our DFT code, with steps from PET-MAD (96 atoms): 250 s on 4 vCPUs (AMD EPYC).", "PBEsol single points in our DFT code, with a search for lower electronic states (96 atoms): 23 s on 8 vCPUs (AMD EPYC).", "the phases, bands and saddle relaxed again in LDA, in our DFT code, with steps from PET-MAD (96 atoms): 287 s on 4 vCPUs (AMD EPYC).", "LDA single points in our DFT code, with a search for lower electronic states (96 atoms): 26 s on 8 vCPUs (AMD EPYC).", "HSE06 single points in our DFT code, with a search for lower electronic states (96 atoms): 24 s on one H200.", "single point with r²SCAN, then the RPA, in our DFT code (4 atoms): 12 s on one H100.", "single point with r²SCAN, then the RPA, in our DFT code, 2 runs (4 atoms): 11 to 14 s each on one H200.", "r²SCAN+rVV10 single points in our DFT code, with a search for lower electronic states and Berry phases (96 atoms): 80 s on 8 vCPUs (AMD EPYC).", "r²SCAN single points in our DFT code, with a search for lower electronic states and Berry phases (96 atoms): 81 s on 8 vCPUs (AMD EPYC).", "PBEsol single points in our DFT code, with a search for lower electronic states and Berry phases (96 atoms): 44 s on 8 vCPUs (AMD EPYC).", "LDA single points in our DFT code, with a search for lower electronic states and Berry phases (96 atoms): 41 s on 8 vCPUs (AMD EPYC)."]}